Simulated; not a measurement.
{"formula": "Pt2Zn", "space_group": "C2/m", "property": "relaxed structure and formation energy", "method": {"name": "r²SCAN", "program": "our DFT code", "known_error": "On alloys and other crystals with few anions or none in our tests, it missed measured formation enthalpies by 0.05 eV per atom and volumes by 1.5% on average. Its competing phases and elements may have used any of our builds. Put on one zero, their energies agreed within 0.13 meV per atom in nine of ten, but about one magnetic run in fifty ended in another state."}, "notes": ["A learned potential took the relaxation's first steps, and DFT finished it. No distortion of lower symmetry was looked for, except any that an order of spins or orbitals brings, so the crystal may be unstable against one.", "The values with spin–orbit coupling rest on a further run, with no atom moved. All the others leave it out. In our tests on six compounds, our DFT code and VASP differed by 0.01 eV per atom on average in the coupling's effect on the formation energy.", "The hull is built from a list of measured and predicted phases of these elements, in the same method. Most of those were relaxed by a learned potential and then loosely by DFT, which in a few left the potential's cell as it was.", "In our tests the cohesive energies of 22 transition metals missed by 0.4 eV per atom on average, and a compound carries its elements' errors in proportion.", "The states at the Fermi level are averaged over about 0.1 eV.", "A label such as Pt1 counts that element's sites, in the structure's order.", "The formation energy is relative to fcc Pt and hcp Zn."], "structure": {"cell": {"a": 8.483, "b": 3.917, "c": 5.47, "beta": 104.7}, "sites": [["Pt", "2a", 0, 0, 0], ["Pt", "2c", 0, 0, 0.5], ["Pt", "4i", 0.3283, 0, 0.1773], ["Zn", "4i", 0.3397, 0, 0.6764]], "relaxed_in": "r²SCAN", "before_relaxation": {"source": "a calculated one from the Alexandria database", "space_group": "C2/m", "cell": {"a": 8.532, "b": 3.965, "c": 5.528, "beta": 104.51}, "sites": [["Pt", "2a", 0, 0, 0], ["Pt", "2c", 0, 0, 0.5], ["Pt", "4i", 0.3291, 0, 0.1766], ["Zn", "4i", 0.3394, 0, 0.6762]]}}, "values": {"formation_energy_eV_per_atom": -0.437, "energy_above_hull_meV_per_atom": 17, "cohesive_energy_eV_per_atom": 4.71, "band_gap_eV": 0.0, "states_at_fermi_level_per_eV_per_atom": 0.52, "unenhanced_sommerfeld_coefficient_mJ_per_K2_per_mol_of_atoms": 1.23, "density_g_per_cm3": 17.21, "volume_Å3_per_atom": 14.65, "magnetic_order": "none", "formation_energy_with_spin_orbit_eV_per_atom": -0.411, "band_gap_with_spin_orbit_eV": 0.0, "states_at_fermi_level_with_spin_orbit_per_eV_per_atom": 0.54, "dimensions_of_bonding": 3, "is_polar": false, "nearest_neighbours_Å": {"Pt–Zn": 2.66, "Pt–Pt": 2.71}, "neighbours": {"Pt1": "8 Pt (2 at 2.71, 2 at 2.73 and 4 at 2.76 Å) and 4 Zn at 2.76 Å [cuboctahedron]", "Pt2": "6 Zn (4 at 2.70 and 2 at 2.80 Å) and 6 Pt (2 at 2.73 and 4 at 2.79 Å) [cuboctahedron]", "Pt3": "5 Zn at 2.66 to 2.77 Å and 7 Pt at 2.71 to 2.84 Å [cuboctahedron]", "Zn": "10 Pt at 2.66 to 2.80 Å and 2 Zn at 2.90 Å [cuboctahedron]"}, "lowest_mixture_of_other_formulas": [{"formula": "Pt3Zn", "space_group": "Pm-3m", "share_of_atoms": 0.667, "formation_energy_eV_per_atom": -0.364, "structure_is_from": "the Materials Project"}, {"formula": "PtZn", "space_group": "P4/mmm", "share_of_atoms": 0.333, "formation_energy_eV_per_atom": -0.632, "structure_is_from": "the Materials Project"}], "energy_above_that_mixture_meV_per_atom": 17}, "notes_on_the_results": {"notes": ["Another structure of this formula, one built by analogy with a form of Pd₂Zn, in space group Pnma, lies 12 meV per atom below the crystal. That structure has a formation energy of −0.449 eV per atom and 14.6 Å³ per atom, and is listed with 12 atoms in its primitive cell. On its own mesh of k-points, that structure's gap is zero in r²SCAN.", "No lower state came from starting with parallel or opposed spins."]}, "run_times": {"relaxation_and_ground_state": ["The learned potential PET-MAD, first guess at the structure, which DFT may not use (6 atoms): 10 s on 4 vCPUs (AMD EPYC).", "Our DFT code, r²SCAN single point, 9 runs (6 atoms): from 10 s (120 k-points, spin-polarised) to 45 s (450 k-points, spin-polarised, light settings) on 4 vCPUs (Intel Xeon), summing to 3.4 min.", "Our DFT code, r²SCAN single point, 3 runs (12 atoms, 200 k-points, spin-polarised, light settings): 6 to 15 s each on 16 vCPUs, summing to 27 s.", "Our DFT code, r²SCAN relaxation (6 atoms, 480 k-points, 5 steps): 5 s on 16 vCPUs (AMD EPYC).", "Our DFT code, r²SCAN single point with band energies (6 atoms, 480 k-points, bands at 614 k-points): 16 s on 16 vCPUs (Intel Xeon).", "Our DFT code, r²SCAN single point with density of states (6 atoms, 240 k-points, 1,920-point k-mesh for the density of states): 10 s on 16 vCPUs (Intel Xeon).", "Our DFT code, r²SCAN+SOC single point with density of states (6 atoms, 240 k-points, 1,920-point k-mesh for the density of states): 14 s on 16 vCPUs (AMD EPYC).", "Together these used 34 vCPU-minutes."]}}